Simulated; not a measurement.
{"title": "Diffusion of H through VSi₂, as an interstitial", "series": ["H in silicides, between the sites", "Light impurities in VSi₂, between the sites"], "method": "Plane-wave PAW DFT in VASP 6.6.1, in a neutral periodic cell of the ideal crystal, of fixed size, with no spin–orbit coupling. The supercells have no spin, though PBEsol tested the guest's main structures for a moment. The learned potentials PET-MAD-S 1.6 and PET-OMat-S 1.0 proposed structures and shaped the optimiser's steps, and give none of the values. r²SCAN relaxed them with quicker settings: a coarse 2×2×2 k-mesh, a smearing of 0.2 eV, a cutoff of 400 eV, and softer PAW datasets, some with fewer semicore shells. Those also gave the guest's force constants, by central differences with the host held still. Its final energies are single points at 500 eV, with the recommended or harder datasets, on a 5×4×4 mesh in the coarse mesh's density (Harris's energy), extrapolated from a smearing of 0.1 eV to none. For those each structure was given any symmetry that it had within 0.1 Å, and stretched to those datasets' lattice, which was relaxed at 800 eV. r²SCAN+rVV10, PBEsol and RPBE gave single points at those structures on the coarse mesh, stretched to each one's own lattice (for r²SCAN+rVV10 only to first order, by the pressure), and take r²SCAN's correction for the mesh and its force constants. Each relaxed its own gases and elements.", "search": "Between them the potentials found 16 forms and tried 122 paths. r²SCAN's runs on those that could matter numbered 21 for single points, 2 for relaxations and 5 for searches for saddles. Each new saddle that converged was followed down to its ends. Twenty random cases were searched again, harder and from another seed but with the same potentials. They gave no path that was over 0.02 eV (1%) lower. The guest may push out a host atom that stays near, but the crystal has no other defect. In a real film, grain boundaries are often much faster than the lattice.", "definitions": "A migration barrier is the highest saddle of the lowest path found on which the guest can travel without end in those directions, over its lowest form. Directions are on the conventional cell's three axes. The diffusivity is a lone interstitial's, from harmonic transition-state theory for each hop found, summed over the crystal's network of them. It counts only the guest's own vibrations, and leaves out the host's, tunnelling, recrossing, expansion, melting and changes of phase. The theory fails where a barrier is under a few kT, and an error of 0.1 eV is 0.75 decades at 400 °C. The activation energy and D₀ are those of the tangent to ln D against 1/kT. The permeability is the interstitials' steady flux times a film's thickness, with 1 bar of each named gas on one side and no guest on the other. It assumes a dilute solution, surfaces in equilibrium with the gases, and that no compound of the guest forms, so under a reactive gas it's only a coefficient, to be scaled down to the guest's real activity. A relaxation volume is the defect's swelling of the crystal at a fixed shape: the rise in the cell's pressure times its volume, over the bulk modulus for an even scaling of the perfect crystal. A free crystal's can differ much where the crystal is anisotropic or its atoms shift under pressure, and a small one even in sign. The strain energy is roughly what the even swelling would release, and hasn't been taken off.", "known_errors": "The main method was set against measurements of hydrogen in compounds: 1 of its activation energies was off by 22% (0.10 eV too high). That had too few cases for a verdict. Any other quantity here is unchecked. In tests, a still finer mesh moved barriers by up to 0.04 eV (3%) in eight cases, harder datasets at 600 eV by up to 0.01 eV (1%) in six, and a self-consistent density by as much in five. The fine mesh's own correction can be 0.2 eV (about 10%), so the path that the coarse one chose may not be quite the lowest. The cell's size wasn't tested. Relaxation volumes come from the coarse mesh, and were up to 12% off for five interstitials, and probably about 20% for copper's vacancy, though one doubtful test gave 50%. A hop that seemed to lie well under the highest had only one single point, which can miss its top.", "host": {"name": "VSi₂", "structure": "CrSi₂ type", "space_group": "P6_222 (180)", "r²SCAN lattice constants, Å": [4.532, 4.532, 6.327], "r²SCAN bulk modulus, under a uniform stretch with no relaxation, GPa": 189, "supercell": "162 sites, about 13 Å or more from their images", "formation energy, eV per atom": {"r²SCAN": -0.46, "r²SCAN+rVV10": -0.49, "PBEsol": -0.59, "RPBE": -0.45}, "r²SCAN mean Bader charges, e": {"V": 0.86, "Si": -0.43}}, "traps": "In r²SCAN, the Si vacancy binds this guest by 1.01 eV. In r²SCAN, the V vacancy binds this guest by 0.46 eV. Such traps lower the effective diffusivity, but not the steady permeation by interstitials.", "values": {"migration barrier along [0 0 1], eV": {"static": {"r²SCAN": 0.42, "r²SCAN+rVV10": 0.42, "PBEsol": 0.38, "RPBE": 0.39}, "with zero-point energies": {"r²SCAN": 0.38, "r²SCAN+rVV10": 0.38, "PBEsol": 0.34, "RPBE": 0.34}}, "migration barrier in all three dimensions, eV": {"static": {"r²SCAN": 0.51, "r²SCAN+rVV10": 0.52, "PBEsol": 0.55, "RPBE": 0.49}, "with zero-point energies": {"r²SCAN": 0.5, "r²SCAN+rVV10": 0.51, "PBEsol": 0.54, "RPBE": 0.48}}, "agreement": "r²SCAN, r²SCAN+rVV10, PBEsol and RPBE put the lowest static barrier from 0.38 to 0.42 eV, a spread of 10% of r²SCAN's value.", "diffusivity in the fastest direction": {"direction, in r²SCAN at 400 °C": "along [0 0 1]", "log₁₀ D, with D in m²/s": {"100 °C": {"r²SCAN": -11.9, "r²SCAN+rVV10": -11.9, "PBEsol": -11.3, "RPBE": -11.4}, "400 °C": {"r²SCAN": -9.4, "r²SCAN+rVV10": -9.4, "PBEsol": -9.1, "RPBE": -9.1}, "800 °C": {"r²SCAN": -8.2, "r²SCAN+rVV10": -8.2, "PBEsol": -8.1, "RPBE": -8.0}}, "activation energy at 400 °C, eV": {"r²SCAN": 0.42, "r²SCAN+rVV10": 0.42, "PBEsol": 0.37, "RPBE": 0.39}, "log₁₀ D₀ at 400 °C, with D₀ in m²/s": {"r²SCAN": -6.2, "r²SCAN+rVV10": -6.2, "PBEsol": -6.3, "RPBE": -6.2}}, "diffusivity in the slowest direction": {"direction, in r²SCAN at 400 °C": "within the (0 0 1) plane", "log₁₀ D, with D in m²/s": {"100 °C": {"r²SCAN": -12.7, "r²SCAN+rVV10": -12.8, "PBEsol": -13.1, "RPBE": -12.3}, "400 °C": {"r²SCAN": -9.8, "r²SCAN+rVV10": -9.8, "PBEsol": -9.8, "RPBE": -9.6}, "800 °C": {"r²SCAN": -8.5, "r²SCAN+rVV10": -8.5, "PBEsol": -8.5, "RPBE": -8.4}}, "activation energy at 400 °C, eV": {"r²SCAN": 0.47, "r²SCAN+rVV10": 0.48, "PBEsol": 0.51, "RPBE": 0.44}, "log₁₀ D₀ at 400 °C, with D₀ in m²/s": {"r²SCAN": -6.3, "r²SCAN+rVV10": -6.2, "PBEsol": -6.0, "RPBE": -6.3}}, "r²SCAN's diffusivity of deuterium over that of H": {"100 °C": 0.65, "400 °C": 0.71, "800 °C": 0.71}, "log₁₀ of the permeability in the fastest direction, in atoms m⁻¹ s⁻¹": {"under H₂": {"100 °C": {"r²SCAN": 0.3, "r²SCAN+rVV10": 0.7, "PBEsol": 3.7, "RPBE": -0.4}, "400 °C": {"r²SCAN": 8.6, "r²SCAN+rVV10": 8.8, "PBEsol": 10.5, "RPBE": 8.2}, "800 °C": {"r²SCAN": 12.5, "r²SCAN+rVV10": 12.6, "PBEsol": 13.6, "RPBE": 12.2}}}}, "the lowest form, in r²SCAN": {"form": "The guest lies 1.64 Å from the nearest site, which is one of Si.", "guest's nearest atoms' distances, Å": {"V": [1.76, 1.76], "Si": [1.79, 1.79]}, "guest's Bader charge, e": -0.69, "guest's Bader volume, Å³": 4.1, "quanta of the guest's vibrations, meV": [123, 137, 187], "relaxation volume, Å³": 2.7, "strain energy of the fixed cell, eV": 0.0, "atoms around the guest (x y z from it, Å)": "V -1.15 -0.83 1.04; V 1.15 -0.83 -1.04; Si -1.28 0.55 -1.12; Si 1.28 0.55 1.12; Si -1.18 1.79 1.07; Si 1.18 1.79 -1.07; Si 1.11 -2.18 1.07; Si -1.11 -2.18 -1.07; V 0.00 1.13 3.16; V 0.00 1.13 -3.16; V -1.14 3.09 -1.05; V 1.14 3.09 1.05"}, "the highest saddle for travel along [0 0 1], in r²SCAN": {"on a hop in which": "the guest moves 1.04 Å", "form": "The guest lies 1.55 Å from the nearest site, which is one of Si.", "guest's nearest atoms' distances, Å": {"V": [1.65], "Si": [1.71, 1.75, 1.92]}, "guest's Bader charge, e": -0.77, "guest's Bader volume, Å³": 4.2, "quanta of the guest's vibrations across the path, meV": [147, 217], "relaxation volume, Å³": 2.8, "strain energy of the fixed cell, eV": 0.0, "atoms around the guest (x y z from it, Å)": "V 0.88 1.18 -0.74; Si -1.51 -0.17 -0.77; Si 0.94 -0.17 1.47; Si 0.90 -1.52 -0.76; V -1.37 1.16 1.37; Si -1.35 -1.44 1.38; Si -0.26 0.48 -2.84; Si -1.42 2.50 -0.73; Si 0.92 2.50 1.39; V -1.38 -2.76 -0.73; V 0.89 -2.75 1.38; Si 3.18 -0.16 -0.73"}, "the highest saddle for travel in all three dimensions, in r²SCAN": {"on a hop in which": "the guest moves 1.95 Å", "form": "The guest lies 1.37 Å from the nearest site, which is one of Si.", "guest's nearest atoms' distances, Å": {"Si": [1.61, 1.62], "V": [1.64]}, "guest's Bader charge, e": -0.86, "guest's Bader volume, Å³": 4.6, "quanta of the guest's vibrations across the path, meV": [197, 231], "relaxation volume, Å³": 3.9, "strain energy of the fixed cell, eV": 0.0, "atoms around the guest (x y z from it, Å)": "Si 0.26 -0.14 1.58; Si 0.22 1.39 -0.80; V 0.20 -1.46 -0.70; Si -2.14 -0.12 -0.71; Si 2.46 -0.12 -0.71; Si -2.09 1.16 1.41; V 0.19 2.50 1.42; V -2.08 -1.44 1.42; V -0.94 0.53 -2.81; Si 2.41 1.16 1.40; Si 0.16 -2.78 1.42; V 2.45 -1.43 1.42; Si 1.32 -0.75 -2.80; V -2.07 2.49 -0.70"}, "path": {"about": "These hops can be repeated without end, with any steps between forms that differ by under 0.35 Å, which are taken to have no barrier and aren't listed. Energies here are r²SCAN's with the quicker settings, which can be 0.1 eV or more off, over form A, which is the lowest. A form with no energy wasn't fully relaxed in DFT, and its shape may be a learned potential's.", "forms": {"A": {"energy, eV": 0.0, "form": "The guest lies 1.64 Å from the nearest site, which is one of Si.", "guest's nearest atoms' distances, Å": {"V": [1.76, 1.76], "Si": [1.79, 1.79]}}, "B": {"energy, eV": 0.22, "form": "The guest lies 1.62 Å from the nearest site, which is one of Si.", "guest's nearest atoms' distances, Å": {"V": [1.73, 1.73], "Si": [1.75, 1.75]}}, "C": {"energy, eV": null, "form": "The guest lies 1.43 Å from the nearest site, which is one of Si.", "guest's nearest atoms' distances, Å": {"V": [1.65], "Si": [1.65, 1.69, 1.98]}}}, "hops": [{"from": "A", "to": "B", "in which": "the guest moves 1.6 Å", "top, eV": 0.35}, {"from": "B", "to": "C", "in which": "the guest moves 1.04 Å", "top, eV": 0.42}, {"from": "C", "to": "B", "in which": "the guest moves 1.04 Å", "top, eV": 0.42}, {"from": "B", "to": "A", "in which": "the guest moves 1.6 Å", "top, eV": 0.35}]}, "run_times": ["a perfect crystal, relaxed in r²SCAN in VASP, 4 runs (1 to 9 atoms): 64 to 695 s each on 32 vCPUs (AMD EPYC, Intel Xeon).", "a perfect crystal, relaxed in PBEsol in VASP, 3 runs (1 to 9 atoms): 35 to 189 s each on 32 vCPUs (AMD EPYC, Intel Xeon).", "a perfect crystal, relaxed in RPBE in VASP, 3 runs (1 to 9 atoms): 33 to 356 s each on 32 vCPUs (AMD EPYC, Intel Xeon).", "a perfect crystal, relaxed in r²SCAN+rVV10 in VASP, 3 runs (1 to 9 atoms): 77 to 387 s each on 32 vCPUs (AMD EPYC).", "a reference gas, relaxed in r²SCAN in VASP, with its vibrations (2 atoms): 197 s on 16 vCPUs (AMD EPYC).", "a reference gas, relaxed in PBEsol in VASP, with its vibrations (2 atoms): 195 s on 16 vCPUs (AMD EPYC).", "a reference gas, relaxed in RPBE in VASP, with its vibrations (2 atoms): 90 s on 16 vCPUs (AMD EPYC).", "a reference gas, relaxed in r²SCAN+rVV10 in VASP, with its vibrations (2 atoms): 550 s on 16 vCPUs (AMD EPYC).", "single points in r²SCAN and r²SCAN+rVV10 in VASP, with Bader charges by critic2, and r²SCAN's levels on the fine mesh, 6 runs (162 to 163 atoms): 4,074 to 11,394 s each on 32 vCPUs (AMD EPYC, Intel Xeon).", "a PBEsol single point in VASP, on the coarse mesh, 6 runs (162 to 163 atoms): 1,096 to 1,622 s each on 16 vCPUs (AMD EPYC).", "a RPBE single point in VASP, on the coarse mesh, 6 runs (162 to 163 atoms): 1,073 to 1,902 s each on 16 vCPUs (AMD EPYC, Intel Xeon).", "a search for forms and paths with the learned potential PET-MAD-S 1.6, which only proposes structures (163 atoms): 2,126 s on 8 vCPUs (AMD EPYC).", "a search for forms and paths with the learned potential PET-OMat-S 1.0, which only proposes structures (163 atoms): 1,147 s on 8 vCPUs (AMD EPYC).", "the choice of the next runs, with any further paths from the learned potential PET-MAD-S 1.6, 5 runs: 2 to 3 s each on 4 vCPUs (AMD EPYC, Intel Xeon).", "a r²SCAN single point in VASP, to screen a proposed structure, 21 runs (163 atoms): 855 to 2,319 s each on 16 vCPUs (AMD EPYC, Intel Xeon).", "a r²SCAN relaxation in VASP, with the guest's force constants, 2 runs (163 atoms): 2,884 to 5,817 s each on 32 vCPUs (AMD EPYC).", "a r²SCAN search for a saddle in VASP, with the guest's force constants and a descent to its ends, 4 runs (163 atoms): 3,969 to 7,284 s each on 32 vCPUs (AMD EPYC, Intel Xeon).", "a r²SCAN search for a saddle in VASP, from an elastic band, with the guest's force constants and a descent to its ends (163 atoms): 18,134 s on 32 vCPUs (AMD EPYC).", "PBEsol single points in VASP, with and without spin, 2 runs (163 atoms): 2,587 to 3,211 s each on 16 vCPUs (AMD EPYC, Intel Xeon)."]}